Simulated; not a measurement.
{"formula": "Ba(H2PO2)2", "space_group": "Ccce", "property": "Bader charges", "method": {"name": "r²SCAN+rVV10, with Bader's analysis of the density", "program": "our DFT code", "known_error": "In our tests on over 100 crystals, our DFT code's and VASP's mean charges of an element differed by 0.01 e in the median, and by about 0.3 e at most, in perchlorates, where our DFT code's match a calculation with all the electrons."}, "notes": ["A Bader charge is not an oxidation state: in a salt it's usually smaller, and in an alloy it also counts how the atoms share the space.", "Our own script averages the atoms' charges, and gives any maximum of the density on a bond between two like atoms of a non-metal or metalloid to those atoms.", "The remaining notes are on the crystal's structure and ground state.", "The gap in r²SCAN+rVV10 is typically 20 to 30% too narrow, by our tests."], "structure": {"origin_choice": 2, "cell": {"a": 6.259, "b": 15.062, "c": 6.125}, "sites": [["Ba", "4a", 0, 0.25, 0.25], ["H", "16i", 0.1208, 0.0436, 0.6195], ["P", "8f", 0, 0.6021, 0.25], ["O", "16i", 0.1497, 0.1543, 0.896]], "relaxed_in": "r²SCAN+rVV10", "starting_structure": "a measured one from the Crystallography Open Database"}, "values": {"mean_charges_e": {"Ba": 1.7, "H": -0.59, "P": 3.43, "O": -1.55}, "mean_basin_volumes_Å3": {"Ba": 24.1, "H": 9.9, "P": 4.8, "O": 17.4}}, "ground_state": {"method": "r²SCAN+rVV10", "program": "our DFT code", "energy_above_hull_meV_per_atom": 53, "magnetic_order": "none"}, "run_times": {"this_property": ["Our DFT code, r²SCAN+rVV10 single point with Bader charges (22 atoms, 144 k-points): 13 s on 16 vCPUs (AMD EPYC)."]}}